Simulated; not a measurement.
{"formula": "ScNi4Bi", "space_group": "F-43m", "property": "relaxed structure and formation energy", "method": {"name": "r²SCAN", "program": "dft", "known_error": "On magnetic metals in our tests, it missed measured formation enthalpies by 0.08 eV per atom and volumes by 2% on average. Its competing phases and elements may have used any of our builds. Put on one zero, their energies agreed within 0.13 meV per atom in nine of ten, but about one magnetic run in fifty ended in another state."}, "notes": ["A learned potential took the relaxation's first steps, and DFT finished it. No distortion of lower symmetry was looked for, except any that an order of spins or orbitals brings, so the crystal may be unstable against one.", "The values with spin–orbit coupling rest on a further run, with no atom moved and the spins started along c. All the others leave it out. In our tests on four compounds of Pb, formation energies lay 0.12 eV per atom below measured enthalpies on average without the coupling, and 0.03 below with it.", "The hull is built from a list of measured and predicted phases of these elements, in the same method. Most of those were relaxed by a learned potential and then loosely by DFT, which in a few left the potential's cell as it was.", "In our tests the cohesive energies of 22 transition metals missed by 0.4 eV per atom on average, and a compound carries its elements' errors in proportion.", "Without spin–orbit coupling, which lowers free atoms of Tl, Pb, Bi and Po, the cohesive energy is too high.", "The states at the Fermi level are averaged over about 0.1 eV.", "The formation energy is relative to hcp Sc (ferromagnetic in r²SCAN, unlike the real metal; the moments lower that metal by about 40 meV per Sc atom), ferromagnetic fcc Ni and rhombohedral Bi.", "Our list of phases has no other structure of this formula, so none was compared."], "caution": "Some of these results are doubtful; see the notes after them.", "structure": {"cell": {"a": 6.95}, "sites": [["Sc", "4a", 0, 0, 0], ["Ni", "16e", 0.6259, 0.6259, 0.6259], ["Bi", "4c", 0.25, 0.25, 0.25]], "relaxed_in": "r²SCAN", "before_relaxation": {"source": "a calculated one from the Alexandria database", "space_group": "F-43m", "cell": {"a": 7.024}, "sites": [["Sc", "4a", 0, 0, 0], ["Ni", "16e", 0.6261, 0.6261, 0.6261], ["Bi", "4c", 0.25, 0.25, 0.25]]}}, "values": {"formation_energy_eV_per_atom": -0.207, "energy_above_hull_meV_per_atom": 144, "cohesive_energy_eV_per_atom": 4.36, "band_gap_eV": 0.0, "states_at_fermi_level_per_eV_per_atom": 1.01, "unenhanced_sommerfeld_coefficient_mJ_per_K2_per_mol_of_atoms": 2.38, "density_g_per_cm3": 9.67, "volume_Å3_per_atom": 13.99, "magnetic_order": "ferromagnetic", "kind_of_order_is_decided_in_this_method": false, "net_moment_μB_per_formula_unit": 1.01, "formation_energy_with_spin_orbit_eV_per_atom": -0.177, "band_gap_with_spin_orbit_eV": 0.0, "states_at_fermi_level_with_spin_orbit_per_eV_per_atom": 1.06, "dimensions_of_bonding": 3, "is_polar": false, "nearest_neighbours_Å": {"Ni–Ni": 2.44, "Ni–Bi": 2.88, "Sc–Ni": 2.88}, "neighbours": {"Sc": "12 Ni at 2.88 Å and 4 Bi at 3.01 Å", "Ni": "6 Ni (3 at 2.44 and 3 at 2.47 Å), 3 Sc at 2.88 Å and 3 Bi at 2.88 Å [icosahedron]", "Bi": "12 Ni at 2.88 Å and 4 Sc at 3.01 Å"}, "lowest_mixture_of_other_formulas": [{"formula": "ScNiBi", "space_group": "F-43m", "share_of_atoms": 0.5, "formation_energy_eV_per_atom": -0.703, "structure_is_from": "the Materials Project"}, {"formula": "Ni", "share_of_atoms": 0.5}], "energy_above_that_mixture_meV_per_atom": 144}, "notes_on_the_results": {"notes": ["The magnetic order is undecided, since the lowest states are too close to rank with confidence. DFT often gives a metal weak moments that the real one lacks, so this one's may not be real."]}, "run_times": {"relaxation_and_ground_state": ["The learned potential PET-OMat, first guess at the structure, which DFT may not use (6 atoms): 10 s on 4 vCPUs (AMD EPYC).", "r²SCAN single point, 11 runs: from 6 s (6 atoms, 7×7×7 k-mesh, light settings) to 72 s (12 atoms, 216 k-points, spin-polarised, light settings) on 4 vCPUs (AMD EPYC), summing to 4.7 min.", "r²SCAN single point (12 atoms, 512 k-points, spin-polarised): 12 s on 16 vCPUs (AMD EPYC).", "r²SCAN relaxation, 2 runs (6 atoms, 432 k-points, spin-polarised, 4 steps): 16 to 18 s each on 4 vCPUs (AMD EPYC).", "r²SCAN relaxation (12 atoms, 512 k-points, spin-polarised, 4 steps): 25 s on 16 vCPUs (Intel Xeon).", "r²SCAN single point (6 atoms, 7×7×7 k-mesh, spin-polarised, light settings): 1.9 min on 4 vCPUs (AMD EPYC).", "r²SCAN single point with band energies, 2 runs (6 atoms, 1,024 k-points, spin-polarised): 17 s (bands at 3 k-points) and 31 s (bands at 108 k-points) on 4 vCPUs (AMD EPYC).", "r²SCAN single point with density of states (6 atoms, 6×6×6 k-mesh, 12×12×12 k-mesh for the density of states, spin-polarised): 14 s on 4 vCPUs (AMD EPYC).", "r²SCAN+SOC single point with density of states (6 atoms, 6×6×6 k-mesh, 12×12×12 k-mesh for the density of states): 22 s on 16 vCPUs (AMD EPYC).", "Together these used 49 vCPU-minutes."]}}